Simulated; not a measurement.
{"material": "amorphous SiO₂/largely crystalline HfO₂ with an oxide layer of 75% B and 25% In", "family": "dipole layers between amorphous silica and largely crystalline hafnia", "design": {"dopant": "B", "codopant": "In", "share": 25}, "added_cations_1e14_per_cm2": {"B": 5.44, "In": 1.81}, "method": "Learned potentials made this structure. NEP89 quenched the two films, and PET-MAD relaxed them, and then, with every mass set to 25 u, melted the middle of the stack at 5000 K, held it at 3200 K for 4.5 ps, cooled it to 1400 K in 9 ps and then to 100 K, and relaxed it. r²SCAN at 500 eV (PAW, Γ point, dipole correction) then relaxed it for up to 12 steps, towards 0.12 eV/Å. Atoms tagged 0 stayed where the potentials put them, and those tagged 2 moved as one body. The undoped stacks' and crystalline oxides' values were calculated beforehand in the DFT code, with the same PAW files. A threshold shift is the vacuum step of a blank, which is the same stack with a layer of HfO₂, less this stack's.", "check_against_measurements": "This method missed its check: for six elements, differences between mean shifts were 0.32 V off, where 0.25 was allowed and predicting no change gives 0.44. That supports a large change's direction, and not its size. The other quantities are unchecked. No measured shift was compared for B. No measured shift was compared for In.", "limits": "There is no silicon channel, gate metal or fixed charge, and the layer was put at the interface by hand. The potentials have no explicit long-range electrostatics. PET-MAD's energies favour large dipoles more than r²SCAN's do, so it probably exaggerates differences between layers. The slab's free faces can set its gap. The melt's height is fixed by an assumed volume for each oxide, which the added thickness mostly repeats.", "note": "This is one small glass. Its step scatters from glass to glass by 0.6 to 1.2 V, depending on the layer, so only the mean of many is a prediction. A state's shares are as the DFT code divides it among the atoms, and another division would give other shares.", "zero_of_the_shifts": "The blank only adds HfO₂ to HfO₂, which should shift nothing, yet its vacuum step lies 0.26 ± 0.05 V from that of the stack with no layer, for an unknown cause. So the zero of these shifts is unsure by about that much, and those from the blank were mostly more negative than the measured ones. This layer's mean shift is negative from the blank and positive from the stack with no layer, so the calculation doesn't show which way it moves a threshold.", "threshold_shift_of_all_cells_V": {"mean": -0.153, "standard_error": 0.076, "cells": 126, "mean_from_the_stack_with_no_layer": 0.111}, "r2SCAN": {"vacuum_step_hafnia_less_silica_eV": -0.659, "slab_gap_eV": 4.059, "highest_filled_state_shares": {"O": 0.94, "Si": 0.0, "Hf": 0.06, "B": 0.0, "In": 0.0}, "lowest_empty_state_shares": {"O": 0.52, "Si": 0.01, "Hf": 0.16, "B": 0.03, "In": 0.28}, "threshold_shift_V": 0.205, "largest_force_left_eV_per_angstrom": 0.074, "dopants": {"B": {"effective_coordination_number": 2.96, "oxygen_bond_angstrom": 1.369, "share_of_its_oxygens_on_Si": 0.12, "share_of_its_oxygens_on_Hf": 0.69}, "In": {"effective_coordination_number": 4.16, "oxygen_bond_angstrom": 2.079, "share_of_its_oxygens_on_Si": 0.11, "share_of_its_oxygens_on_Hf": 0.78}}, "Si_O_Si_bridges": 45, "oxygens_on_one_Si": 6, "O_O_bonds": 0}, "structure_from_the_learned_potentials": {"cell_angstrom": [10.5, 10.5, 29.0], "elements": "O O Si Si Si O O O Si O O Si O O Si O Si O Si Si O O O O O Si O Si O O O O Si O Si Si O O Si O O O O Si O O O O O O Si O O Si O O O O O O Si O Si O Si Si O O O Si Si O O O O O O O Hf O O Hf O Hf O Hf Hf O Hf O Hf Hf O O Hf O O O Hf O O O O O O Hf O O Hf O O Hf O O Hf O Hf O Hf O Hf Hf Hf O Hf O Hf O O O Hf O O O O O O O O O Hf O O Hf O O O O O O B In O B In O O B B O O B B O", "tags": "11100011100110011011101000011110000000100010011110101111001111101011100022111121112122111221121122212221122111211111211112212211121212112211111211111111111111111111", "positions_angstrom": [[2.34, 9.118, 9.293], [9.078, 0.872, 11.013], [8.698, 5.73, 12.707], [5.177, 0.056, 6.91], [10.236, 8.836, 7.296], [8.065, 0.122, 8.609], [3.026, 7.144, 12.498], [1.122, 0.622, 10.412], [0.093, 1.288, 11.416], [1.141, 4.42, 7.689], [4.697, 5.555, 5.729], [3.237, 5.653, 13.095], [0.375, 2.894, 11.336], [2.021, 5.082, 5.325], [1.091, 3.98, 6.123], [7.182, 9.622, 14.608], [0.999, 8.275, 9.69], [6.965, 6.523, 6.873], [7.856, 0.15, 10.206], [4.693, 4.07, 9.298], [1.192, 6.658, 9.311], [5.476, 10.496, 8.473], [8.089, 6.878, 9.267], [4.266, 1.364, 6.511], [8.49, 2.088, 6.88], [3.159, 6.142, 5.855], [2.283, 10.496, 5.539], [5.157, 1.026, 9.677], [0.939, 8.383, 11.32], [2.293, 4.702, 12.132], [5.39, 4.406, 10.689], [9.384, 10.019, 6.5], [2.674, 8.983, 6.053], [4.204, 9.258, 6.63], [2.622, 1.268, 6.523], [8.585, 3.684, 6.536], [8.774, 4.814, 7.717], [2.877, 6.382, 7.442], [2.377, 0.229, 9.506], [6.706, 0.15, 6.304], [2.934, 7.616, 5.171], [1.292, 8.655, 6.884], [1.245, 8.201, 13.979], [8.154, 0.487, 7.031], [1.854, 2.555, 5.944], [7.625, 9.126, 10.674], [3.152, 4.608, 9.347], [1.417, 1.631, 15.485], [9.336, 2.102, 14.586], [9.471, 7.399, 7.103], [0.373, 1.828, 14.267], [7.084, 4.106, 5.946], [6.189, 6.902, 11.126], [0.842, 4.044, 12.368], [4.84, 2.49, 9.103], [4.838, 5.418, 12.976], [10.009, 3.853, 5.69], [5.543, 4.683, 8.093], [2.913, 9.794, 12.53], [8.678, 7.098, 11.852], [7.636, 7.527, 10.683], [1.012, 3.316, 13.837], [2.007, 8.41, 12.573], [2.164, 1.002, 8.083], [5.937, 5.427, 11.785], [2.068, 5.464, 8.506], [10.139, 5.09, 12.414], [3.739, 0.583, 10.301], [0.429, 0.852, 12.962], [8.352, 6.4, 7.735], [6.032, 5.204, 6.619], [10.206, 9.215, 8.876], [9.299, 3.283, 22.184], [1.793, 10.144, 21.566], [9.755, 10.266, 18.099], [3.929, 2.916, 14.243], [4.967, 6.764, 18.218], [3.893, 2.406, 16.823], [3.236, 8.544, 22.014], [10.414, 5.22, 19.906], [0.316, 8.177, 16.652], [9.253, 8.262, 17.771], [9.877, 8.628, 23.829], [5.946, 3.786, 20.859], [1.824, 1.549, 23.49], [3.004, 1.508, 21.828], [1.524, 7.103, 15.585], [5.032, 5.759, 20.872], [7.912, 0.5, 18.577], [4.053, 3.326, 21.98], [8.61, 1.365, 21.98], [0.434, 10.464, 19.753], [4.19, 1.234, 20.168], [6.734, 4.7, 22.725], [5.738, 10.49, 20.888], [7.408, 9.491, 19.862], [9.69, 6.978, 21.943], [7.136, 7.691, 23.755], [5.861, 6.564, 22.804], [1.464, 1.746, 19.725], [9.804, 10.119, 21.689], [1.428, 3.5, 21.691], [1.904, 8.596, 23.644], [6.688, 1.865, 21.159], [4.24, 9.969, 16.751], [0.55, 6.87, 23.404], [1.647, 6.759, 21.705], [9.175, 1.322, 19.985], [6.686, 6.18, 16.926], [2.544, 4.922, 19.889], [1.816, 4.975, 23.713], [3.759, 5.063, 18.222], [4.227, 9.355, 14.4], [0.109, 5.688, 15.376], [5.9, 2.885, 17.076], [5.006, 9.237, 19.236], [8.643, 5.187, 21.945], [9.838, 3.378, 17.859], [0.862, 3.613, 19.192], [4.598, 0.89, 13.298], [1.176, 6.749, 19.733], [2.947, 5.12, 22.005], [0.436, 3.332, 23.385], [7.709, 9.507, 16.916], [8.306, 8.487, 22.35], [9.819, 1.367, 23.672], [3.446, 8.476, 18.164], [7.689, 4.409, 20.327], [2.139, 9.978, 18.539], [7.303, 10.281, 22.348], [6.06, 7.524, 19.811], [9.84, 5.158, 23.725], [7.386, 4.865, 12.283], [5.32, 8.335, 21.567], [7.372, 6.934, 21.322], [10.442, 8.281, 19.473], [3.865, 6.711, 23.066], [4.231, 10.468, 22.252], [7.548, 7.091, 18.515], [6.028, 1.227, 18.266], [2.523, 3.342, 15.537], [5.158, 3.754, 18.931], [5.106, 4.805, 16.577], [0.611, 10.217, 23.278], [8.487, 5.944, 14.296], [3.353, 7.98, 16.082], [2.251, 6.691, 17.932], [2.708, 5.42, 14.648], [8.039, 2.006, 16.999], [8.718, 6.641, 16.468], [9.326, 6.076, 15.374], [7.791, 0.97, 15.005], [7.626, 4.229, 17.095], [8.627, 3.277, 17.324], [3.65, 0.952, 18.236], [5.966, 2.025, 15.035], [6.487, 0.97, 10.603], [3.962, 9.16, 15.695], [3.904, 10.205, 13.387], [2.069, 4.048, 17.491], [2.925, 7.939, 20.109], [7.037, 8.963, 15.781], [4.838, 1.923, 14.182], [6.337, 7.803, 15.874]]}, "structure_after_r2SCAN": {"cell_angstrom": [10.5, 10.5, 29.0], "elements": "O O Si Si Si O O O Si O O Si O O Si O Si O Si Si O O O O O Si O Si O O O O Si O Si Si O O Si O O O O Si O O O O O O Si O O Si O O O O O O Si O Si O Si Si O O O Si Si O O O O O O O Hf O O Hf O Hf O Hf Hf O Hf O Hf Hf O O Hf O O O Hf O O O O O O Hf O O Hf O O Hf O O Hf O Hf O Hf O Hf Hf Hf O Hf O Hf O O O Hf O O O O O O O O O Hf O O Hf O O O O O O B In O B In O O B B O O B B O", "tags": "11100011100110011011101000011110000000100010011110101111001111101011100022111121112122111221121122212221122111211111211112212211121212112211111211111111111111111111", "positions_angstrom": [[2.28, 9.139, 9.367], [8.992, 0.695, 11.028], [8.456, 5.782, 12.756], [5.177, 0.056, 6.91], [10.236, 8.836, 7.296], [8.065, 0.122, 8.609], [2.739, 7.08, 12.489], [1.07, 0.719, 10.427], [-0.047, 1.249, 11.429], [1.141, 4.42, 7.689], [4.697, 5.555, 5.729], [2.935, 5.592, 13.095], [0.046, 2.879, 11.358], [2.021, 5.082, 5.325], [1.091, 3.98, 6.123], [6.669, 9.602, 14.599], [0.942, 8.264, 9.687], [6.965, 6.523, 6.873], [7.747, 0.097, 10.184], [4.671, 4.04, 9.272], [1.184, 6.657, 9.296], [5.476, 10.496, 8.473], [8.04, 6.852, 9.267], [4.266, 1.364, 6.511], [8.49, 2.088, 6.88], [3.159, 6.142, 5.855], [2.283, 10.496, 5.539], [5.101, 1.034, 9.658], [0.718, 8.347, 11.292], [2.001, 4.614, 12.151], [5.333, 4.281, 10.699], [9.384, 10.019, 6.5], [2.674, 8.983, 6.053], [4.204, 9.258, 6.63], [2.622, 1.268, 6.523], [8.585, 3.684, 6.536], [8.774, 4.814, 7.717], [2.877, 6.382, 7.442], [2.316, 0.256, 9.538], [6.706, 0.15, 6.304], [2.934, 7.616, 5.171], [1.292, 8.655, 6.884], [0.906, 8.114, 13.953], [8.154, 0.487, 7.031], [1.854, 2.555, 5.944], [7.361, 9.083, 10.574], [3.147, 4.614, 9.346], [0.986, 1.64, 15.554], [8.937, 1.938, 14.527], [9.471, 7.399, 7.103], [-0.0, 1.787, 14.287], [7.084, 4.106, 5.946], [5.993, 6.814, 11.029], [0.525, 4.017, 12.396], [4.77, 2.467, 9.018], [4.54, 5.363, 12.906], [10.009, 3.853, 5.69], [5.543, 4.683, 8.093], [2.622, 9.725, 12.519], [8.418, 7.132, 11.88], [7.44, 7.486, 10.64], [0.583, 3.31, 13.881], [1.724, 8.342, 12.584], [2.164, 1.002, 8.083], [5.719, 5.385, 11.787], [2.068, 5.464, 8.506], [9.887, 5.135, 12.43], [3.7, 0.587, 10.31], [0.262, 0.846, 12.984], [8.352, 6.4, 7.735], [6.032, 5.204, 6.619], [10.206, 9.215, 8.876], [8.69, 3.259, 22.218], [1.184, 10.119, 21.599], [9.212, 10.236, 18.125], [3.473, 2.87, 14.269], [4.436, 6.788, 18.266], [3.431, 2.337, 16.81], [2.627, 8.52, 22.048], [9.847, 5.181, 19.923], [-0.211, 8.186, 16.546], [8.765, 8.238, 17.738], [9.269, 8.603, 23.863], [5.344, 3.758, 20.915], [1.215, 1.524, 23.524], [2.396, 1.483, 21.861], [1.085, 7.071, 15.616], [4.411, 5.721, 20.896], [7.359, 0.447, 18.597], [3.444, 3.301, 22.014], [8.002, 1.34, 22.014], [-0.136, 10.443, 19.789], [3.606, 1.26, 20.215], [6.126, 4.676, 22.759], [5.138, 10.494, 20.949], [6.799, 9.465, 19.9], [9.081, 6.953, 21.977], [6.528, 7.666, 23.789], [5.252, 6.54, 22.838], [0.865, 1.719, 19.821], [9.195, 10.094, 21.723], [0.82, 3.475, 21.725], [1.296, 8.571, 23.678], [6.088, 1.853, 21.244], [3.732, 9.94, 16.827], [-0.059, 6.846, 23.438], [1.038, 6.735, 21.739], [8.572, 1.277, 20.013], [6.202, 6.147, 16.994], [1.956, 4.92, 19.93], [1.208, 4.95, 23.747], [3.26, 5.076, 18.326], [3.786, 9.35, 14.48], [-0.262, 5.576, 15.564], [5.386, 2.861, 17.116], [4.392, 9.268, 19.303], [8.035, 5.163, 21.979], [9.332, 3.332, 17.885], [0.332, 3.589, 19.237], [4.229, 0.858, 13.338], [0.604, 6.707, 19.762], [2.338, 5.096, 22.039], [-0.173, 3.308, 23.419], [7.201, 9.477, 16.899], [7.698, 8.462, 22.384], [9.211, 1.343, 23.706], [2.864, 8.473, 18.221], [7.086, 4.384, 20.361], [1.585, 9.993, 18.577], [6.694, 10.256, 22.382], [5.515, 7.573, 19.835], [9.231, 5.134, 23.759], [7.146, 4.892, 12.394], [4.712, 8.311, 21.601], [6.761, 6.915, 21.356], [9.891, 8.242, 19.454], [3.257, 6.686, 23.099], [3.623, 10.444, 22.286], [7.017, 7.13, 18.539], [5.503, 1.221, 18.329], [2.087, 3.348, 15.584], [4.592, 3.703, 18.979], [4.582, 4.786, 16.665], [0.003, 10.193, 23.312], [8.252, 6.059, 14.327], [2.879, 7.954, 16.135], [1.686, 6.684, 17.948], [2.355, 5.402, 14.636], [7.536, 1.97, 17.021], [8.276, 6.508, 16.577], [8.966, 6.021, 15.49], [7.335, 0.926, 15.051], [7.112, 4.193, 17.154], [8.118, 3.24, 17.362], [3.151, 0.937, 18.27], [5.532, 2.029, 15.067], [6.436, 1.012, 10.574], [3.491, 9.138, 15.762], [3.544, 10.175, 13.424], [1.627, 3.99, 17.562], [2.336, 7.911, 20.144], [6.548, 8.913, 15.752], [4.41, 1.905, 14.22], [5.903, 7.721, 15.859]]}, "run_times": ["melt and quench of 2 cells with the learned potential PET-MAD, 64 runs (164 atoms): 2,029 to 5,369 s each on 4 vCPUs (AMD EPYC, Intel Xeon).", "r²SCAN relaxation, 127 runs (164 atoms): 110 to 740 s each on 16 vCPUs (AMD EPYC, Intel Xeon).", "HSE06 single point, 4 runs (164 atoms): 589 to 679 s each on 16 vCPUs (AMD EPYC)."]}